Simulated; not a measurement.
{"formula": "GdAg2In", "space_group": "Fm-3m", "property": "orbital make-up of the electronic states", "method": {"name": "r²SCAN, with Löwdin's projections of the states", "program": "our DFT code", "known_error": "In our tests on 61 crystals, our DFT code and VASP agreed within 0.05 eV on a centre and 1 point on a share nine times in ten, but another choice of orbitals often changes a share by 10 to 60% of itself, and typically moves a centre by 0.1 eV, or by 0.3 for an early metal's d and 0.7 for a metal's p."}, "notes": ["Our DFT code projects the states on free atoms' orbitals, made orthogonal by Löwdin's method, and our own script averages over energy, so counts and shares are approximate.", "A shell's centre is the mean energy of the middle 80% of its filled states, over all its element's atoms, and its marks are the means around their 10% and 90% points. Its count includes its share of the bonds, so a formally empty shell has one too.", "r²SCAN puts Gd's filled 4f states about 3 eV too high, and its empty ones too low.", "Energies are from the Fermi level, and states are counted down to −12 eV, or −17 for Gd 5d, In 5s and In 5p. A shell may have gaps between its marks, so its centre is a mean and needn't be a level. Weight in a distant band can pull a mark far out, and the centre too.", "Densities of states are of both spins, and are converged to about 5%, except beside narrow peaks and in dips. Those at the Fermi level are averaged over about 0.1 eV, so beside a steep edge they take in its tail.", "The rest of the states lies in shells that aren't named, such as most elements' outer s, or in no orbital, as between the atoms. Most metals' empty p shells aren't projected on, so their neighbours' counts and shares take in part of that weight.", "The d shell of Gd is wide enough to take in part of the neighbours' states, so its weight in the filled states and at the Fermi level can be too high.", "These states are calculated without spin–orbit coupling, which would split Gd 4f and In 5p.", "The remaining notes are on the crystal's structure and ground state.", "r²SCAN can choose the wrong magnetic order in a metal."], "values": {"filled_shells": {"Gd 5d": {"electrons_per_atom": 2.4, "centre_eV": -2.31, "lower_mark_eV": -6.0, "upper_mark_eV": -0.3}, "Gd 4f": {"electrons_per_atom": 7.0, "centre_eV": -5.67, "lower_mark_eV": -5.8, "upper_mark_eV": -5.4}, "Ag 4d": {"electrons_per_atom": 9.7, "centre_eV": -5.13, "lower_mark_eV": -5.7, "upper_mark_eV": -4.4}, "In 5s": {"electrons_per_atom": 1.2, "centre_eV": -5.86, "lower_mark_eV": -7.4, "upper_mark_eV": -2.1}, "In 5p": {"electrons_per_atom": 2.6, "centre_eV": -2.33, "lower_mark_eV": -5.5, "upper_mark_eV": -0.4}}, "states_at_the_fermi_level_per_eV_per_atom": 0.33, "mean_states_per_eV_per_atom_in_ranges_from_the_fermi_level": {"−1.5 to 0 eV": 0.48, "−0.3 to 0 eV": 0.38, "0 to 0.3 eV": 0.3, "0 to 1.5 eV": 0.84}, "shares_at_the_fermi_level_percent": {"Gd 5d": 53, "In 5p": 26, "Ag 4d": 7, "Gd 4f": 2, "In 5s": 1, "the rest": 12}, "states_at_the_fermi_level_per_eV_per_atom_of_its_element": {"Gd 5d": 0.7, "Gd 4f": 0.029, "Ag 4d": 0.043, "In 5s": 0.017, "In 5p": 0.34}}, "structure": {"cell": {"a": 6.994}, "sites": [["Gd", "4a", 0, 0, 0], ["Ag", "8c", 0.25, 0.25, 0.25], ["In", "4b", 0.5, 0.5, 0.5]], "relaxed_in": "r²SCAN", "starting_structure": "a measured one from the Crystallography Open Database"}, "ground_state": {"method": "r²SCAN", "program": "our DFT code", "energy_above_hull_meV_per_atom": 0, "magnetic_order": "antiferromagnetic"}, "notes_on_the_results": {"notes": ["Within 1.5 eV of the Fermi level the density of states, per eV and atom and averaged over about 0.1 eV, is highest (6.55) at the upper end of that range. Within 1.5 eV of the Fermi level it is lowest (0.21) at +0.55 eV."]}, "run_times": {"this_property": ["Our DFT code, r²SCAN single point with density of states (8 atoms, 9×9×9 k-mesh, 16×16×16 k-mesh for the density of states, spin-polarised): 39 s on 16 vCPUs (AMD EPYC)."]}}